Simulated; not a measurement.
{"formula": "C10H20Cl2N4Pd", "space_group": "P2_1/c", "property": "refractive index and optical absorption", "method": {"name": "r²SCAN+rVV10 by independent particles, moved to HSE06's gap, without excitons, local fields, phonons or spin–orbit coupling", "program": "dft", "known_error": "In our tests on three crystals of molecules or rare-gas atoms the refractive index was 6 to 9% too high, partly because their relaxed cells are denser than the measured ones."}, "notes": ["If this gap lies between the filled and the empty d levels of Pd, excitations within that shell can absorb light far below it.", "The onsets rest on HSE06's gap, which is too narrow in such crystals, and leave out excitons, which lower a real edge and so take back much of that error, or reverse it. In our two tests, that gap lay 0.3 and 0.4 eV above the measured edge of absorption.", "The remaining notes are on the crystal's structure and ground state.", "In a crystal of molecules, the gap in r²SCAN+rVV10 was typically 35 to 45% narrower than by G₀W₀ in our tests."], "structure": {"cell": {"a": 7.761, "b": 8.443, "c": 11.653, "beta": 118.14}, "sites": [["N", "4e", 0.1492, 0.0949, 0.1808], ["N", "4e", 0.2711, 0.1777, 0.8115], ["H", "4e", 0.0647, 0.1121, 0.3845], ["H", "4e", 0.1312, 0.6108, 0.774], ["H", "4e", 0.1343, 0.1793, 0.6121], ["H", "4e", 0.2778, 0.0122, 0.4962], ["H", "4e", 0.2672, 0.5544, 0.3735], ["H", "4e", 0.2646, 0.5375, 0.2206], ["H", "4e", 0.2966, 0.1814, 0.9959], ["H", "4e", 0.3697, 0.5434, 0.8238], ["H", "4e", 0.4836, 0.0011, 0.8658], ["H", "4e", 0.4874, 0.2202, 0.4817], ["Pd", "2a", 0, 0, 0], ["C", "4e", 0.1836, 0.2465, 0.1977], ["C", "4e", 0.2209, 0.5043, 0.7974], ["C", "4e", 0.2163, 0.0859, 0.4089], ["C", "4e", 0.3244, 0.0121, 0.8182], ["C", "4e", 0.3292, 0.2397, 0.434], ["Cl", "4e", 0.2113, 0.7142, 0.5659]], "relaxed_in": "r²SCAN+rVV10", "starting_structure": "a measured one from the Crystallography Open Database"}, "values": {"refractive_index_at_long_wavelengths": 1.73, "electronic_permittivity": 2.99, "refractive_index_at_589_nm": 1.76, "refractive_index_at_589_nm_by_polarisation": {"at 12° from a": 1.65, "at 40° from c": 1.78, "along b": 1.84}, "birefringence_at_long_wavelengths": 0.176, "birefringence_at_589_nm": 0.197, "abbe_number": 32, "onset_of_direct_absorption_at_1_per_μm_eV": 4.21, "onset_above_band_gap_eV": 0.65, "onset_of_direct_absorption_at_10_per_μm_eV": 5.32, "direct_absorption_at_589_nm_per_μm": 0, "efficiency_of_an_ideal_solar_cell_0.5_μm_thick_by_direct_absorption_percent": 0.1}, "ground_state": {"method": "r²SCAN+rVV10", "program": "dft", "energy_above_hull_meV_per_atom": 161, "magnetic_order": "none"}, "notes_on_the_results": {"notes": ["Every transition is moved up by 1.26 eV, which makes the least direct gap 3.56 eV, as in HSE06. That is also its band gap.", "The transition across r²SCAN+rVV10's least direct gap, at Γ, is forbidden or nearly so: its Kane energy 2|p|²/m is under 0.01 eV. The first transition at that point whose mean Kane energy is 1 eV or more lies 1.82 eV higher.", "Direct absorption that is under 1 per μm, but can still matter in a thick piece, begins at the least direct gap of 3.56 eV.", "Some polarisation reaches 1 per μm at 4.08 eV, and each has done so by 4.58 eV. But they don't all reach it at once until 5.41 eV.", "Up to 11 eV, the mean ε₂, smoothed by 0.1 eV, has 5 peaks, of which the lowest in energy and the most prominent are 0.19 at 4.3 eV, 2.7 at 5.4 eV, 6.9 at 6.2 eV and 1.5 at 7.5 eV."]}, "run_times": {"this_property": ["HSE06 single point with band energies (74 atoms, 18 k-points, bands at 7 k-points): 35 s on 32 vCPUs (Intel Xeon).", "r²SCAN+rVV10 single point with independent-particle optics (74 atoms, 30 k-points, 292 bands, k·p interpolation between the k-points): 49 s on 16 vCPUs (Intel Xeon).", "r²SCAN+rVV10 single point with independent-particle optics (74 atoms, 30 k-points, 1 k-point for the optics, 104 empty bands): 49 s on 16 vCPUs (Intel Xeon).", "Together these used 45 vCPU-minutes."]}}